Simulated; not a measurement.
{"formula": "SrAuZn2Al", "space_group": "I4mm", "property": "optical response and colour of a metal", "method": {"name": "r²SCAN", "program": "dft", "known_error": "In our tests on 21 metals, its reflectance near 633 nm missed the measured one by 4 percentage points in the median, but by 19 to 28 in copper, TiN and AuAl₂, and in an earlier test by 38 in VN."}, "notes": ["The spectrum is that of independent particles, without local fields or spin–orbit coupling. The free electrons' damping isn't calculated, but taken as 0.1 eV. The transitions between bands are smeared by 0.1 eV, and their lifetimes, which would smooth peaks and dips, are left out.", "A reflectance is a flat surface's at normal incidence, and the colour is that of its mirror reflection in daylight. They and ε are means over polarisations. The film is free-standing and has that mean ε, and the sunlight is AM1.5G. The sphere is far smaller than the wavelength, and a value for a range is a mean over photon energy.", "r²SCAN puts the filled d bands of Au too high, so any transitions from them begin too low, in a true metal by some tenths of an eV.", "The lowest plasmon is taken as the first energy at which ε₁ rises through zero with an ε₂ under 2, or under 5 if that zero is sharp. The strongest peak of energy loss can lie far higher. Over 8 eV ε₁ often grazes zero, so the plasmon can be many eV wide, and another zero could have counted. Its energy hasn't been tested against measurement."], "structure": {"cell": {"a": 4.472, "c": 10.516}, "sites": [["Sr", "2a", 0, 0, 0], ["Au", "2a", 0, 0, 0.3876], ["Zn", "4b", 0, 0.5, 0.25], ["Al", "2a", 0, 0, 0.6276]], "relaxed_in": "r²SCAN", "starting_structure": "a calculated one from the Open Quantum Materials Database"}, "values": {"unscreened_plasma_energy_of_free_electrons_eV": 5.44, "polarisation_of_plasmon_and_onset": "none, as they are those of the mean ε", "lowest_plasmon_eV": 10.73, "interband_onset_eV": null, "reflectance_percent": {"450 nm": 68, "550 nm": 72, "633 nm": 76, "650 nm": 75}, "permittivity_at_633_nm": {"ε1": -20, "ε2": 19}, "interband_ε2": {"0.5 eV": 37, "0.75 eV": 29, "1 eV": 40, "1.25 eV": 43, "1.5 eV": 31, "2 eV": 17, "3 eV": 5.7, "5 eV": 4.2}, "plasmonic_quality_−ε1/ε2_at_633_nm": 1.0, "colour_CIELAB": {"L*": 88, "a*": 3, "b*": 4, "C*": 5}, "sunlight_absorbed_by_an_opaque_piece_percent": 30, "daylight_through_a_10_nm_film_percent": 28, "width_of_hyperbolic_range_eV": 0.0, "absorption_of_a_small_sphere_in_water_um2_per_um3": {"400 to 700 nm": 21, "700 to 1350 nm": 3.6}, "mean_interband_ε2_from_800_to_2500_nm": 36}, "ground_state": {"method": "r²SCAN", "program": "dft", "energy_above_hull_meV_per_atom": 64, "magnetic_order": "none"}, "notes_on_the_results": {"notes": ["The free electrons' plasma energy is 5.44 eV (5.4 across c and 5.5 along c). With the transitions between bands, the lowest plasmon lies at 10.73 eV, where the mean ε₁ rises through zero and ε₂, with the free electrons' part, is 0.97.", "Up to 8 eV, the mean ε₂ of the transitions between bands has local peaks of 43 at 1.2 eV and 6.7 at 3.8 eV. It is already over 1 at 0.3 eV, the lowest energy that is looked at, so no onset is given. A clear window, in which it stays under 1 just above the plasmon, is looked for only where the plasmon lies under 5 eV.", "At 633 nm, depending on the polarisation, it reflects 74% across c and 80% along c, a contrast of 5 points by the unrounded values.", "Between 0.5 and 5 eV, a small sphere of it in water absorbs with its most prominent peak at 3.16 eV, where its cross-section for each volume is 65 μm² per μm³ and ε is −3.6 + 4.3i for the polarisation that absorbs most. By 5 eV that cross-section has risen further, to 122. The sphere's plasmon needs ε₁ near −3.5 and a small ε₂.", "From 0.95 eV to 1.16 eV, ε₁ is negative for one polarisation and positive for another. But to count as hyperbolic it has to be larger in size than ε₂ in both, and no such range is 0.05 eV wide. Within that stretch it comes nearest at 1.07 eV, where ε is 3.1 + 40i across c and −25 + 51i along c."]}, "run_times": {"this_property": ["r²SCAN single point with independent-particle optics (5 atoms, 576 k-points, 66 bands, k·p interpolation between the k-points): 50 s on 4 vCPUs (AMD EPYC)."]}}